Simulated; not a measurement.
{"formula": "Ag2TaBr8", "space_group": "P2/m", "property": "optical response and colour of a metal", "method": {"name": "r²SCAN+rVV10", "program": "dft", "known_error": "In our tests on 21 metals, its reflectance near 633 nm missed the measured one by 4 percentage points in the median, but by 19 to 28 in copper, TiN and AuAl₂, and in an earlier test by 38 in VN."}, "notes": ["The spectrum is that of independent particles, without local fields or spin–orbit coupling. The free electrons' damping isn't calculated, but taken as 0.1 eV. The transitions between bands are smeared by 0.1 eV, and their lifetimes, which would smooth peaks and dips, are left out.", "A reflectance is a flat surface's at normal incidence, and the colour is that of its mirror reflection in daylight. They and ε are means over polarisations. The film is free-standing and has that mean ε, and the sunlight is AM1.5G. The sphere is far smaller than the wavelength, and a value for a range is a mean over photon energy.", "The lowest plasmon is taken as the first energy at which ε₁ rises through zero with an ε₂ under 2, or under 5 if that zero is sharp. The strongest peak of energy loss can lie far higher. Over 8 eV ε₁ often grazes zero, so the plasmon can be many eV wide, and another zero could have counted. Its energy hasn't been tested against measurement."], "caution": "Some of these results are doubtful; see the notes after them.", "structure": {"cell": {"a": 6.711, "b": 7.723, "c": 6.829, "beta": 115.76}, "sites": [["Ag", "2i", 0, 0.2877, 0], ["Ta", "1c", 0, 0, 0.5], ["Br", "2m", 0.2226, 0, 0.2713], ["Br", "2n", 0.2836, 0.5, 0.277], ["Br", "4o", 0.2525, 0.2291, 0.7356]], "relaxed_in": "r²SCAN+rVV10", "starting_structure": "a calculated one from the Alexandria database"}, "values": {"unscreened_plasma_energy_of_free_electrons_eV": 1.69, "least_unscreened_plasma_energy_over_polarisations_eV": 0.35, "polarisation_of_plasmon_and_onset": "in the direction in which the crystal conducts best", "lowest_plasmon_eV": 18.56, "interband_onset_eV": null, "reflectance_percent": {"450 nm": 19, "550 nm": 23, "633 nm": 23, "650 nm": 23}, "permittivity_at_633_nm": {"ε1": 6.1, "ε2": 4.1}, "interband_ε2": {"0.5 eV": 4.2, "0.75 eV": 2.2, "1 eV": 2.2, "1.25 eV": 1.2, "1.5 eV": 1.2, "2 eV": 4.4, "3 eV": 3.2, "5 eV": 1.3}, "colour_CIELAB": {"L*": 55, "a*": 1, "b*": 8, "C*": 8}, "sunlight_absorbed_by_an_opaque_piece_percent": 78, "daylight_through_a_10_nm_film_percent": 63, "width_of_hyperbolic_range_eV": 0.52, "absorption_of_a_small_sphere_in_water_um2_per_um3": {"400 to 700 nm": 13, "700 to 1350 nm": 5.7}, "mean_interband_ε2_from_800_to_2500_nm": 2.0}, "ground_state": {"method": "r²SCAN+rVV10", "program": "dft", "energy_above_hull_meV_per_atom": 52, "magnetic_order": "none"}, "notes_on_the_results": {"notes": ["The free electrons' plasma energy is 1.69 eV (2.9 at 57° from c, 0.5 along b and 0.4 at 31° from a). The plasmon is given for light polarised in the direction in which the crystal conducts best. That polarisation's ε₁ first rises through zero at 1.25 eV, but with an ε₂ of 2.5 that is too damped to count as a plasmon. With such a loss a zero counts only if its width is under a fifth of its energy, and this one's width is 0.50 eV. The lowest zero that is sharp, or has little loss, is the plasmon at 18.56 eV.", "Up to 8 eV, the mean ε₂ of the transitions between bands has local peaks of 4.2 at 0.5 eV, 4.9 at 2.2 eV and 3.9 at 6.5 eV. For light polarised in the direction in which the crystal conducts best, the ε₂ of the transitions between bands is already over 1 at 0.3 eV, the lowest energy that is looked at, so no onset is given. A clear window, in which it stays under 1 just above the plasmon, is looked for only where the plasmon lies under 5 eV.", "At 633 nm, by axis, ε is 4.6 + 3.1i at 29° from c, 5.7 + 3.3i at 55° from a and 8.1 + 5.7i along b. Depending on the polarisation, the reflectance runs from 17 to 29%, a contrast of 12 points.", "Between 0.5 and 5 eV, a small sphere of it in water absorbs with its most prominent peak at 3.72 eV, where its cross-section for each volume is 31 μm² per μm³ and ε is 0.75 + 2.6i for the polarisation that absorbs most. The sphere's plasmon needs ε₁ near −3.5 and a small ε₂.", "From 0.3 eV, the lowest energy that is looked at, to 0.82 eV the crystal is hyperbolic: ε₁ is negative for one polarisation and positive for another, and in both larger in size than ε₂. The loss matters least at 0.44 eV, where ε is −32 + 11i at 58° from c and 5.3 + 0.41i at 32° from a. Its upper end is set by the negative ε₁, and just beyond it ε is −4.0 + 4.2i at 53° from a.", "Local fields would change ε most for light polarised perpendicular to its layers. Its free electrons move almost only along one direction. Such a metal often opens a gap by a Peierls distortion, which needs a larger cell or less symmetry than the relaxation allows.", "The remaining notes are on the crystal's structure and ground state.", "The crystal's relaxation began in space group P-1 with 11 atoms in the primitive cell, and ended within 0.03 Å of the higher symmetry of space group P2/m.", "The ground state's Fermi level lies about 0.5 eV below a gap of about 0.6 eV, with 1 hole between them for every 11 atoms.", "By the formula's charges, there are holes on its Ag or its anions, which r²SCAN+rVV10 may spread too far. So the real crystal may have moments or a gap, as most other salts with such holes do in our calculations."]}, "run_times": {"this_property": ["r²SCAN+rVV10 single point with independent-particle optics (11 atoms, 210 k-points, 105-point k-mesh for the optics, 146 bands, k·p interpolation between the k-points): 78 s on 16 vCPUs (Intel Xeon)."]}}